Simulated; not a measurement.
{"formula": "Ta3O6N", "space_group": "Cm", "property": "Seebeck coefficient against doping and temperature", "of": {"carriers": "holes"}, "method": {"name": "Boltzmann equation at a constant relaxation time, on r²SCAN's bands with spin–orbit coupling", "program": "The DFT code and BoltzTraP2 26.3.1", "known_error": "In our only tests with gaps over 1 eV in r²SCAN, on three oxides and TiCoSb, whose gaps reach 2.2 eV, it fell short of all 14 measured coefficients, typically by a third. Our checks add no k-points between the lines that a note describes, so a value can occasionally be off by several times what they show, above all where many bands cross near an edge, as in a supercell."}, "notes": ["Each mass is that of one parabolic band with as many holes and the same conductivity or Seebeck coefficient.", "While one sign of carrier conducts, the coefficient depends on how the relaxation time changes with energy, and not on its length. The second set of values has scattering in proportion to the density of states, which in doped crystals missed measurements by more, nearly always falling short, and sometimes had the wrong sign.", "The highest power factor is sought among the dopings of 10¹⁷ to 10²¹ per cm³ that give the coefficient the carriers' own sign, and leave the Fermi level within 0.5 eV of the gap.", "Doping only moves the Fermi level in the static crystal's bands, which is crude at 10²¹ per cm³. Phonon drag and polarons are left out, and whether the crystal can be so doped or so heated isn't calculated.", "The remaining notes are on the crystal's structure and ground state.", "The gap in r²SCAN is typically 20 to 30% too narrow, by our tests."], "caution": "Some of these results are doubtful; see the notes after them.", "structure": {"cell": {"a": 20.724, "b": 3.855, "c": 11.924, "beta": 120}, "sites": [["Ta", "2a", 0, 0, 0], ["Ta", "2a", 0.0238, 0, 0.7457], ["Ta", "2a", 0.1027, 0, 0.3717], ["Ta", "2a", 0.2098, 0, 0.7411], ["Ta", "2a", 0.6284, 0, 0.0036], ["Ta", "2a", 0.7354, 0, 0.3705], ["Ta", "2a", 0.8113, 0, 0.0002], ["Ta", "2a", 0.8391, 0, 0.7391], ["Ta", "2a", 0.9199, 0, 0.373], ["O", "2a", 0.0184, 0, 0.3846], ["O", "2a", 0.0474, 0, 0.1844], ["O", "2a", 0.1269, 0, 0.7587], ["O", "2a", 0.1661, 0, 0.5629], ["O", "2a", 0.2104, 0, 0.37], ["O", "2a", 0.2946, 0, 0.9596], ["O", "2a", 0.3216, 0, 0.7477], ["O", "2a", 0.4187, 0, 0.3721], ["O", "2a", 0.5175, 0, 0.0019], ["O", "2a", 0.5477, 0, 0.7915], ["O", "2a", 0.6287, 0, 0.3742], ["O", "2a", 0.6715, 0, 0.1816], ["O", "2a", 0.7153, 0, 0.9959], ["O", "2a", 0.7904, 0, 0.559], ["O", "2a", 0.8199, 0, 0.3586], ["O", "2a", 0.8718, 0, 0.1776], ["O", "2a", 0.8957, 0, 0.9591], ["O", "2a", 0.9689, 0, 0.5671], ["N", "2a", 0.0923, 0, 0.969], ["N", "2a", 0.7481, 0, 0.7832], ["N", "2a", 0.9438, 0, 0.7915]], "relaxed_in": "r²SCAN", "starting_structure": "a calculated one from the Materials Project"}, "values": {"net_doping_per_cm3": [1e+18, 1e+19, 1e+20, 1e+21], "seebeck_coefficient_microvolt_per_K": {"300 K": [665, 467, 270, 76], "600 K": [713, 515, 316, 113], "900 K": [740, 542, 343, 143]}, "seebeck_coefficient_with_scattering_by_density_of_states_microvolt_per_K": {"300 K": [626, 428, 240, 114], "600 K": [726, 528, 331, 141], "900 K": [752, 554, 355, 153]}, "seebeck_coefficient_by_axis_microvolt_per_K": {"best conducting": {"300 K": [678, 480, 283, 87], "600 K": [723, 524, 325, 121], "900 K": [747, 548, 349, 147]}, "second": {"300 K": [633, 435, 236, 22], "600 K": [671, 472, 272, 58], "900 K": [699, 500, 301, 97]}, "third": {"300 K": [604, 406, 208, 12], "600 K": [665, 466, 268, 72], "900 K": [722, 524, 327, 151]}}, "conductivity_over_relaxation_time_1e18_per_ohm_m_s": {"300 K": [0.008, 0.079, 0.77, 5.6], "600 K": [0.0053, 0.053, 0.52, 4.2], "900 K": [0.0041, 0.041, 0.4, 3.4]}, "conductivity_over_relaxation_time_by_axis_1e18_per_ohm_m_s": {"best conducting": {"300 K": [0.018, 0.18, 1.8, 14], "600 K": [0.013, 0.13, 1.3, 11], "900 K": [0.011, 0.11, 1.0, 9.0]}, "second": {"300 K": [0.0045, 0.045, 0.42, 2.2], "600 K": [0.0022, 0.022, 0.21, 1.3], "900 K": [0.0014, 0.014, 0.14, 0.94]}, "third": {"300 K": [0.0014, 0.014, 0.12, 0.48], "600 K": [0.00059, 0.0058, 0.055, 0.32], "900 K": [0.00038, 0.0038, 0.037, 0.27]}}, "fermi_level_below_the_valence_band_top_eV": {"300 K": [-0.14, -0.08, -0.02, 0.06], "600 K": [-0.34, -0.22, -0.1, 0.05], "900 K": [-0.55, -0.37, -0.19, 0.02]}, "conductivity_mass_in_electron_masses": {"300 K": [3.5, 3.6, 3.7, 5.1], "600 K": [5.3, 5.3, 5.4, 6.7], "900 K": [6.9, 6.9, 7.0, 8.3]}, "seebeck_mass_in_electron_masses": {"300 K": [3.8, 3.8, 3.7, 2.6], "600 K": [2.7, 2.7, 2.7, 2.1], "900 K": [2.3, 2.3, 2.2, 1.9]}, "highest_power_factor_over_relaxation_time_1e10_W_per_m_K2_s": {"300 K": 6.8, "600 K": 7.4, "900 K": 7.8}, "doping_at_that_power_factor_per_cm3": {"300 K": 3e+20, "600 K": 4e+20, "900 K": 6e+20}, "seebeck_coefficient_at_that_power_factor_microvolt_per_K": {"300 K": 186, "600 K": 196, "900 K": 193}, "gap_of_these_bands_eV": 2.49}, "ground_state": {"method": "r²SCAN", "program": "dft", "energy_above_hull_meV_per_atom": 9, "magnetic_order": "none"}, "notes_on_the_results": {"notes": ["The bands have a gap of 2.49 eV, against a gap of 2.51 eV without spin–orbit coupling.", "Within 0.3 eV of their top, the valence bands have maxima at a point near k = (0, 0.33, 0) (2 valleys), at the zone-boundary point k = (0.5, 0.5, 0) (one valley, in one spin–orbit branch, 0.21 eV lower) and at the zone-boundary point k = (0.5, 0.5, 0) (one valley, in one spin–orbit branch, 0.23 eV lower). Here k is in the reciprocal axes of the conventional cell. Valleys with a barrier of under 15 meV between them count as one. Where the coupling parts the spins, a valley that is named for a point may lie beside it. Where two bands cross, the interpolation can make the crossing look like a valley.", "The sums count the calculated bands' states within 1.2 eV of the band edges, with BoltzTraP2's limit on the Fermi function's argument (fd._FD_XMAX) set to 60. For the second set, our script finds the mean squared velocity at each energy in bins of 0.005 meV, on up to eight randomly shifted k-meshes.", "BoltzTraP2 interpolated the bands from 1,108 k-points that symmetry leaves distinct, and misses further points near the edges by about 1 meV. The crystal's lattice planes lie up to 10.3 Å apart, so each k-point near a band edge was put on a line of 16 across the zone, at right angles to those planes. As a check, the sums were repeated with lines of half as many, and with a Fourier series that is smoother from one line to the next, each time with other random shifts. That changes the given tables of Seebeck coefficients and conductivities by 1% or less, with a coefficient's size taken as at least 86 μV/K and at most 500.", "The values without an axis are for grains of all orientations side by side. In so low a symmetry the axes are the conductivity's principal ones, which are found anew at each doping and temperature. It can conduct under 5% as well along the third as it does at best, so the coefficient there is of little use."]}, "run_times": {"this_property": ["r²SCAN+SOC single point with band energies, 3 runs (30 atoms, 24 k-points): from 32 s (bands at 14 k-points) to 2.4 min (bands at 107 k-points) on 16 vCPUs (AMD EPYC), summing to 4.0 min.", "r²SCAN+SOC single point with band energies, 7 runs (30 atoms, 24 k-points): from 4.4 min to 13 min (both of those: bands at 143 k-points) on 16 vCPUs (Intel Xeon), summing to 61 min.", "BoltzTraP2, band interpolation and Boltzmann transport, 3 runs (30 atoms, 34 bands): from 37 s (564 irreducible k-points) to 48 s (1,108 irreducible k-points) on 4 vCPUs (AMD EPYC), summing to 2.1 min.", "BoltzTraP2, band interpolation and search for valleys (30 atoms, 34 bands, 114 irreducible k-points): 4 s on 4 vCPUs (AMD EPYC).", "Together these used 18 vCPU-hours."]}}